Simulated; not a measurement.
{"formula": "TlCu4F7", "space_group": "Immm", "property": "magnetic ground state among collinear orders", "method": {"name": "r²SCAN+U (U = 3 eV on Cu)", "program": "dft", "known_error": "It can choose the wrong order, or give one to a crystal that really has none, and on three antiferromagnets of divalent Cu in our tests, r²SCAN with a U made the strongest coupling 1.3 to 1.9 times the measured one. Its competing phases and elements may have used any of our builds. Put on one zero, their energies agreed within 0.13 meV per atom in nine of ten, but about one magnetic run in fifty ended in another state."}, "notes": ["The moments are spins alone, and a site's is that within a sphere whose radius is about 0.4 of its atom's shortest bond.", "A label such as Cu2 counts that element's sites, in the structure's order.", "The values with spin–orbit coupling rest on a further run, with no atom moved and the spins started along c. All the others leave it out."], "caution": "Some of these results are doubtful; see the notes after them.", "structure": {"cell": {"a": 4.183, "b": 4.702, "c": 16.181}, "sites": [["Tl", "2a", 0, 0, 0], ["Cu", "4i", 0, 0, 0.3819], ["Cu", "4j", 0.5, 0, 0.2437], ["F", "2c", 0.5, 0.5, 0], ["F", "4i", 0, 0, 0.2557], ["F", "4j", 0.5, 0, 0.1249], ["F", "4j", 0.5, 0, 0.3655]], "relaxed_in": "r²SCAN+U (U = 3 eV on Cu)", "starting_structure": "a calculated one from the Alexandria database"}, "values": {"magnetic_order": "ferromagnetic", "kind_of_order_is_decided_in_this_method": false, "net_moment_μB_per_formula_unit": 2.0, "magnetisation_T": 0.15, "site_moments_μB": {"Cu2": 0.43, "Cu1": 0.4, "F1": 0.06, "F4": 0.06, "F2": 0.06, "F3": 0.03}, "spin_polarisation_at_fermi_level_percent": -100, "whole_band_gap_of_the_insulating_spin_eV": 3.21, "with_spin_orbit": {"sizes_of_spin_moments_μB": {"Cu": 0.41}, "net_spin_moment_μB_per_formula_unit": 1.99}, "without_it_on_the_same_k_points": {"sizes_of_spin_moments_μB": {"Cu": 0.41}, "net_spin_moment_μB_per_formula_unit": 2.0}, "list_of_orders": [{"order": "parallel spins", "energy_meV_per_magnetic_atom": 0}, {"order": "spins opposed in none of the Cu1–Cu2 pairs at 3.06 Å, all at 3.11 Å, none of the Cu1–Cu1 pairs at 3.82 Å, none of the Cu2–Cu2 pairs at 4.18 Å and none of the Cu1–Cu1 pairs at 4.18 Å", "energy_meV_per_magnetic_atom": 0.1}, {"order": "spins opposed in half of the Cu1–Cu2 pairs at 3.06 Å, half at 3.11 Å, none of the Cu1–Cu1 pairs at 3.82 Å, none of the Cu2–Cu2 pairs at 4.18 Å and none of the Cu1–Cu1 pairs at 4.18 Å", "energy_meV_per_magnetic_atom": 2.0}, {"order": "spins opposed in half of the Cu1–Cu2 pairs at 3.06 Å, half at 3.11 Å, all of the Cu1–Cu1 pairs at 3.82 Å, all of the Cu2–Cu2 pairs at 4.18 Å and all of the Cu1–Cu1 pairs at 4.18 Å", "energy_meV_per_magnetic_atom": 64}]}, "ground_state": {"method": "r²SCAN+U", "program": "dft", "energy_above_hull_meV_per_atom": 107}, "notes_on_the_results": {"notes": ["By their coarse meshes of k-points, the list's energies can be several meV off.", "The polarisation is averaged over about 0.1 eV, and is negative since it favours the minority spin.", "The crystal's relaxation began in space group Imm2 with 12 atoms in the primitive cell, and ended within 0.03 Å of the higher symmetry of space group Immm.", "The lowest calculated mixture of competing phases rests on the fitted energy of Cu, with which that metal's compounds are usually off by 0.1 eV for each of its atoms, and seldom by over 0.3. Alloys and other metal-rich compounds of Cu are left out in r²SCAN+U, and one of them might lower the mixture.", "The magnetic order is undecided, since the lowest states are too close to rank with confidence. One of them has opposed spins and no net moment, and the values are for another. The pairs that F bridges at over 140° are Cu–F–Cu at 3.82 to 4.70 Å (166 to 180°).", "This is the lowest state found from 28 collinear starts. The list's distances and energies, per Cu, are from rougher runs with fewer k-points, on the structure relaxed from parallel spins. With the two compared states relaxed and with the full k-points, the best other state lies 1.0 meV per Cu higher. The list leaves out further states, from +2.5 up.", "The electrons with a U may settle in several states, and this is the lowest that a search found in this cell.", "It is a half-metal, with its gap in the majority spin.", "The crystal comes out as a metal with its U, which suits insulators: a U favours moments, and an order of charges or orbitals that would open a gap can be missed."]}}